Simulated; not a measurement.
{"series": "Core levels of the products of the adsorption of the fluorocarbons on bare C54-TiSi₂(001)", "what_changes": "the carbon frame", "about": "These values are gathered from the members' own records, and the series may have further members that aren't given here. A pair of members is compared in the methods that have both. The methods disagree on it if two put it in opposite orders, each by more than any stated margin, and it's otherwise too close to tell if one is within that margin. Signs are counted likewise. A percentage is null where the mean size is within the margin. Agreement between methods doesn't show that they're right.", "quantities": [{"quantity": "F 1s binding energy from the Fermi level, in eV", "methods_and_checks": ["Plane-wave PAW DFT in VASP 6.6.1, as the difference of total energies with and without a core hole, corrected on a surface for the hole's periodic images. Each functional takes the same structure, which r²SCAN+rVV10 in our DFT code relaxed, mostly from a learned potential's proposal. Each element's binding energies are tied to one measured line, so the functionals' agreement on their size shows little, and it's their changes between members that test them. The runs have a frozen core, and on our test molecules r²SCAN's 2p shifts of Al, Si, P and S were on average 6 to 7% larger than all-electron PySCF's, by up to 0.6 eV, and some metals' were off by as large a share or more. A small shift whose initial- and final-state parts nearly cancel can be off by a larger one. A member with unlike atoms of an element gives the sort that its note names. Unless the quantity names an element, that atom can be of another element from one member to the next, as the one that binds comes first. Outside metals each face has its own zero, its vacuum level, so a change of binding energy between faces includes that of their potentials, and spectra wouldn't show it as it stands. Members can differ in their site and coverage, and their own records have the known errors."], "members": [{"member": "C4F6", "note": "1s of F, bonded to Ti of the surface; its sort is unchecked against measurements", "r²SCAN": 683.54, "RPBE": 683.5, "PBEsol": 683.62}, {"member": "C4F8", "note": "1s of F, bonded to Si and Ti of the surface; its sort is unchecked against measurements", "r²SCAN": 685.2, "RPBE": 685.08, "PBEsol": 685.19}], "agreement": {"margin": 0.1, "all methods": {"on_each_member's_sign": {"agree": 2, "disagree": 0}, "on_each_pair's_order": {"agree": 1, "disagree": 0}}, "RPBE against r²SCAN": {"on_each_member's_sign": {"agree": 2, "disagree": 0}, "on_each_pair's_order": {"agree": 1, "disagree": 0}, "mean_difference": -0.08, "mean_absolute_difference_as_percent_of_the_mean_size": 0.0, "mean_absolute_difference_in_changes_between_members_as_percent_of_their_mean_size": 4.8}, "PBEsol against r²SCAN": {"on_each_member's_sign": {"agree": 2, "disagree": 0}, "on_each_pair's_order": {"agree": 1, "disagree": 0}, "mean_difference": 0.035, "mean_absolute_difference_as_percent_of_the_mean_size": 0.0, "mean_absolute_difference_in_changes_between_members_as_percent_of_their_mean_size": 5.4}}}, {"quantity": "shift of the named atom's line from the free molecule's, in eV", "methods_and_checks": ["Plane-wave PAW DFT in VASP 6.6.1, as the difference of total energies with and without a core hole, corrected on a surface for the hole's periodic images. Each functional takes the same structure, which r²SCAN+rVV10 in our DFT code relaxed, mostly from a learned potential's proposal. Each element's binding energies are tied to one measured line, so the functionals' agreement on their size shows little, and it's their changes between members that test them. The runs have a frozen core, and on our test molecules r²SCAN's 2p shifts of Al, Si, P and S were on average 6 to 7% larger than all-electron PySCF's, by up to 0.6 eV, and some metals' were off by as large a share or more. A small shift whose initial- and final-state parts nearly cancel can be off by a larger one. A member with unlike atoms of an element gives the sort that its note names. Unless the quantity names an element, that atom can be of another element from one member to the next, as the one that binds comes first. Outside metals each face has its own zero, its vacuum level, so a change of binding energy between faces includes that of their potentials, and spectra wouldn't show it as it stands. Members can differ in their site and coverage, and their own records have the known errors."], "members": [{"member": "C4F6", "note": "1s of F, bonded to Ti of the surface; counted from free C4F6's F bonded to C (the mean of 4 such atoms, at 694.78 eV in r²SCAN); its sort is unchecked against measurements", "r²SCAN": -7.48, "RPBE": -7.41, "PBEsol": -7.3}, {"member": "C4F8", "note": "1s of F, bonded to Si and Ti of the surface; counted from free C4F8's F bonded to C; its sort is unchecked against measurements", "r²SCAN": -5.77, "RPBE": -5.75, "PBEsol": -5.65}], "agreement": {"margin": 0.1, "all methods": {"on_each_member's_sign": {"agree": 2, "disagree": 0}, "on_each_pair's_order": {"agree": 1, "disagree": 0}}, "RPBE against r²SCAN": {"on_each_member's_sign": {"agree": 2, "disagree": 0}, "on_each_pair's_order": {"agree": 1, "disagree": 0}, "mean_difference": 0.045, "mean_absolute_difference_as_percent_of_the_mean_size": 0.7, "mean_absolute_difference_in_changes_between_members_as_percent_of_their_mean_size": 2.9}, "PBEsol against r²SCAN": {"on_each_member's_sign": {"agree": 2, "disagree": 0}, "on_each_pair's_order": {"agree": 1, "disagree": 0}, "mean_difference": 0.15, "mean_absolute_difference_as_percent_of_the_mean_size": 2.3, "mean_absolute_difference_in_changes_between_members_as_percent_of_their_mean_size": 3.5}}}, {"quantity": "C 1s binding energy from the Fermi level, in eV", "methods_and_checks": ["Plane-wave PAW DFT in VASP 6.6.1, as the difference of total energies with and without a core hole, corrected on a surface for the hole's periodic images. Each functional takes the same structure, which r²SCAN+rVV10 in our DFT code relaxed, mostly from a learned potential's proposal. Each element's binding energies are tied to one measured line, so the functionals' agreement on their size shows little, and it's their changes between members that test them. The runs have a frozen core, and on our test molecules r²SCAN's 2p shifts of Al, Si, P and S were on average 6 to 7% larger than all-electron PySCF's, by up to 0.6 eV, and some metals' were off by as large a share or more. A small shift whose initial- and final-state parts nearly cancel can be off by a larger one. A member with unlike atoms of an element gives the sort that its note names. Unless the quantity names an element, that atom can be of another element from one member to the next, as the one that binds comes first. Outside metals each face has its own zero, its vacuum level, so a change of binding energy between faces includes that of their potentials, and spectra wouldn't show it as it stands. Members can differ in their site and coverage, and their own records have the known errors."], "members": [{"member": "C4F6", "note": "1s of C in C4F3, bonded to 2 C, and to Si and Ti of the surface; its sort is unchecked against measurements", "r²SCAN": 283.59, "RPBE": 283.6, "PBEsol": 283.78}, {"member": "C4F8", "note": "1s of C in C4F5, bonded to 2 C, and to Ti of the surface; its sort is unchecked against measurements", "r²SCAN": 283.4, "RPBE": 283.34, "PBEsol": 283.54}], "agreement": {"margin": 0.1, "all methods": {"on_each_member's_sign": {"agree": 2, "disagree": 0}, "on_each_pair's_order": {"agree": 1, "disagree": 0}}, "RPBE against r²SCAN": {"on_each_member's_sign": {"agree": 2, "disagree": 0}, "on_each_pair's_order": {"agree": 1, "disagree": 0}, "mean_difference": -0.025, "mean_absolute_difference_as_percent_of_the_mean_size": 0.0, "mean_absolute_difference_in_changes_between_members_as_percent_of_their_mean_size": 36.8}, "PBEsol against r²SCAN": {"on_each_member's_sign": {"agree": 2, "disagree": 0}, "on_each_pair's_order": {"agree": 1, "disagree": 0}, "mean_difference": 0.165, "mean_absolute_difference_as_percent_of_the_mean_size": 0.1, "mean_absolute_difference_in_changes_between_members_as_percent_of_their_mean_size": 26.3}}}, {"quantity": "shift from the substrate's own line, of a surface atom that the species has changed, in eV", "methods_and_checks": ["Plane-wave PAW DFT in VASP 6.6.1, as the difference of total energies with and without a core hole, corrected on a surface for the hole's periodic images. Each functional takes the same structure, which r²SCAN+rVV10 in our DFT code relaxed, mostly from a learned potential's proposal. Each element's binding energies are tied to one measured line, so the functionals' agreement on their size shows little, and it's their changes between members that test them. The runs have a frozen core, and on our test molecules r²SCAN's 2p shifts of Al, Si, P and S were on average 6 to 7% larger than all-electron PySCF's, by up to 0.6 eV, and some metals' were off by as large a share or more. A small shift whose initial- and final-state parts nearly cancel can be off by a larger one. A member with unlike atoms of an element gives the sort that its note names. Unless the quantity names an element, that atom can be of another element from one member to the next, as the one that binds comes first. Outside metals each face has its own zero, its vacuum level, so a change of binding energy between faces includes that of their potentials, and spectra wouldn't show it as it stands. Members can differ in their site and coverage, and their own records have the known errors."], "members": [{"member": "C4F6", "note": "2p3/2 of surface Ti bonded to 8 Si, and to F of the species; its sort is unchecked against measurements", "r²SCAN": 1.11, "RPBE": 1.04, "PBEsol": 1.04}, {"member": "C4F8", "note": "2p3/2 of surface Ti bonded to 8 Si, and to F of the species; its sort is unchecked against measurements", "r²SCAN": 1.09, "RPBE": 1.02, "PBEsol": 1.01}], "agreement": {"margin": 0.1, "all methods": {"on_each_member's_sign": {"agree": 2, "disagree": 0}, "on_each_pair's_order": {"agree": 0, "disagree": 0, "too_close_to_tell": 1}}, "RPBE against r²SCAN": {"on_each_member's_sign": {"agree": 2, "disagree": 0}, "on_each_pair's_order": {"agree": 0, "disagree": 0, "too_close_to_tell": 1}, "mean_difference": -0.07, "mean_absolute_difference_as_percent_of_the_mean_size": 6.4, "mean_absolute_difference_in_changes_between_members_as_percent_of_their_mean_size": null}, "PBEsol against r²SCAN": {"on_each_member's_sign": {"agree": 2, "disagree": 0}, "on_each_pair's_order": {"agree": 0, "disagree": 0, "too_close_to_tell": 1}, "mean_difference": -0.075, "mean_absolute_difference_as_percent_of_the_mean_size": 6.8, "mean_absolute_difference_in_changes_between_members_as_percent_of_their_mean_size": null}}}]}